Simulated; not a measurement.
{"material": "Na on InGaP₂(110)", "family": "semiconductors under one contact", "design": {"semiconductor": "InGaP2", "face": "(110)", "contact": "Na"}, "name": "Na on InGaP₂(110)", "semiconductor": "InGaP2", "semiconductor_face": "(110)", "contact": "Na", "contact_structure": "bcc", "contact_space_group": "Im-3m", "spin": "none, so any magnetic order is left out", "terminating_element": null, "segregated_element": null, "method": "Periodic cells of alternating semiconductor and contact, each with two interfaces and its own orientation of the contact, which takes the strain. The learned potential PET-MAD chose each cell's endings and arrangement. Our DFT code then relaxed all but the semiconductor's middle in r²SCAN (PAW, 480 eV). A barrier joins r²SCAN's Fermi level to the bulk's HSE06 band edges through the electrostatic potential in that middle, with spin–orbit coupling in the valence edge. It and the interface energy are means of the cell's two interfaces. The interface energy is against the bulk semiconductor and the strained contact, whose strain energy is the learned potential's, at the chemical potentials given, which are in the middle of any range that is left free, and against the pure element for any added atoms. That with no reservoir has each cell at the potentials that favour it least, of those that the two crystals allow with the difference between the two mixed elements held as given. A relaxation has settled once its forces are under 0.12 eV/Å and the next step promises under 0.03 eV, or once they are under 0.35 eV/Å and two steps have gained under 0.03 eV.", "check_against_measurements": {"summary": "The calculated electron barriers were compared with 84 published values, for cleanly laid metals and a few silicides on 16 semiconductors, and their difference between two semiconductors under one contact was 0.42 eV off (root mean square), or 0.38 eV without two partly finished cases. Diamond, SiC, GaN and ZnO were then set aside, as their barriers had been 0.6 to 1.2 eV off in separate checks of changing the contact, and on the other eleven it was 0.30 eV off, against 0.58 eV for predicting none, with barriers that were 0.16 eV too low on average, and nearly 0.4 eV on ZnS, ZnTe and CdTe. The difference between two contacts on one III–V crystal was worse than predicting none, and so was that between two nitrides or other such compounds on Si or Ge. On Ge, counting a later comparison, six of the seven contacts that were calculated under 0.35 eV measure 0.49 to 0.60. The ordered alloys, InAs, GaSb, AlSb, AlP, BP, BAs, BeTe, CdSe, the polar faces of CdS, compound contacts on any of these but Si and Ge, hole barriers, interface energies and the effect of changing the face are unchecked.", "properties": {"electron barrier": {"bar": "missed, with an error in a change of 0.42 eV, against a bar of 0.40 and 1.50 for predicting no change, once two partly finished cases are counted", "least_change_taken_as_resolved": "0.45 eV"}}, "failed": {"a barrier's change between two contacts on one III–V crystal": "an error in a change of 0.22 eV, against a bar of 0.40 and 0.17 for predicting no change", "a barrier's change between two nitrides or other such compounds on Si or Ge": "an error in a change of 0.36 eV, against a bar of 0.40 and 0.26 for predicting no change"}}, "notes": ["every interface is clean and at 0 K; the search lets the outer 3 to 4 Å of each crystal mix, which for a reactive metal can take up most or all of the contact, as that may be only 11 Å thick", "the search is short and can miss the lowest arrangement, and the barriers have no image lowering or band bending", "the k-mesh is shifted to leave out the zone's centre, so states at a band's very edge aren't sampled; a negative barrier means that the Fermi level lies in the band, and its size is rough", "VASP supplied the band edges' small steps from the k-mesh to the true extrema, and the spin–orbit shift", "the two mixed elements' chemical potentials differ as the energies of formation of InP and GaP do, or as nearly as the contact allows", "InGaP₂ is an ordered crystal, which stands for the alloy with equal parts"], "caution": "Some of these results are doubtful; see the notes after them.", "electron_barrier_eV": 0.55, "hole_barrier_eV": 1.18, "hse06_band_gap_eV": 1.73, "interface_energy_J_per_m2": -0.54, "interface_energy_with_no_reservoir_J_per_m2": -0.34, "values_are": "means over the cells", "cells_without_a_result": 0, "barrier_standard_error_eV": 0.13, "barrier_standard_error_is": "from the difference between a cell's two interfaces", "chemical_potentials_against_the_elements_eV": {"In": -0.35, "Ga": -0.64, "P": -0.35, "Na": 0.0}, "cells": [{"contact_face": "(100)", "contact_strains_percent": [0.5, -4.3], "area_angstrom2": 68.6, "formula": "Ga19In19Na28P44", "electron_barrier_eV": 0.37, "hole_barrier_eV": 1.37, "interface_energy_J_per_m2": -0.72, "rough_electron_barriers_at_the_semiconductors_upper_and_lower_faces_from_the_field_in_its_middle_eV": [0.15, 0.59], "k_mesh": [6, 2, 1], "largest_force_eV_per_angstrom": 0.067, "relaxation_settled": true, "thickest_mixed_layer_angstrom": 5.6, "contact_atoms": 28, "contact_atoms_over_3.6_angstrom_from_the_semiconductors": 1, "structure_from_the_learned_potential": {"lattice_angstrom": [[0.0, 5.714, 0.0], [-12.006, 0.0, 0.0], [-1.727, 1.523, 39.186]], "species": ["P", "P", "P", "Ga", "Na", "Na", "Na", "Na", "Na", "P", "P", "Na", "Na", "Na", "P", "In", "P", "In", "In", "P", "P", "P", "Ga", "Ga", "Ga", "In", "In", "In", "P", "P", "P", "Ga", "P", "Ga", "P", "Ga", "P", "P", "In", "P", "In", "P", "In", "Ga", "P", "Ga", "P", "Ga", "P", "P", "In", "P", "In", "P", "In", "Ga", "P", "Ga", "P", "Ga", "P", "P", "In", "P", "In", "P", "In", "Ga", "P", "Ga", "P", "Ga", "P", "P", "P", "P", "In", "In", "In", "Ga", "Ga", "Ga", "P", "P", "P", "Na", "Na", "In", "P", "Na", "Na", "Na", "Na", "P", "Na", "P", "Na", "P", "Na", "Na", "Na", "Na", "Na", "Na", "Na", "Na", "Na", "Na", "Na", "Na"], "cartesian_positions_angstrom": [[-9.41, 1.669, -18.459], [-1.31, 3.778, -17.846], [-4.791, 1.997, -16.589], [-2.551, 2.548, -16.28], [-11.08, 2.45, -16.1], [-7.67, 1.991, -16.229], [-3.676, 5.217, -17.25], [-5.588, 4.061, -14.772], [-1.062, 4.859, -14.662], [-1.378, 1.937, -14.41], [-8.086, 3.112, -13.717], [-4.063, 1.256, -13.667], [-7.912, 0.371, -12.899], [-11.196, 1.432, -12.789], [-4.152, 4.462, -12.176], [-1.941, 3.064, -12.042], [-11.795, 4.511, -11.995], [-6.432, 3.323, -11.669], [-9.435, 3.564, -11.504], [-6.087, 1.27, -10.135], [-2.002, 1.348, -10.129], [-9.888, 1.352, -10.101], [-4.008, 5.716, -10.107], [0.02, 5.75, -9.997], [-8.013, 5.53, -9.884], [-2.009, 2.855, -8.047], [-5.98, 2.807, -8.038], [-10.017, 2.841, -8.002], [-4.01, 4.432, -8.067], [-0.0, 4.432, -8.015], [-7.987, 4.35, -7.888], [-8.004, 0.0, -6.003], [-10.005, 1.308, -6.003], [-4.002, 0.0, -6.003], [-6.003, 1.308, -6.003], [0.0, 0.0, -6.003], [-2.001, 1.308, -6.003], [-8.004, 4.406, -4.002], [-10.005, 2.857, -4.002], [-4.002, 4.406, -4.002], [-6.003, 2.857, -4.002], [0.0, 4.406, -4.002], [-2.001, 2.857, -4.002], [-8.004, 0.0, -2.001], [-10.005, 1.308, -2.001], [-4.002, 0.0, -2.001], [-6.003, 1.308, -2.001], [0.0, 0.0, -2.001], [-2.001, 1.308, -2.001], [-8.004, 4.406, 0.0], [-10.005, 2.857, 0.0], [-4.002, 4.406, 0.0], [-6.003, 2.857, 0.0], [0.0, 4.406, 0.0], [-2.001, 2.857, 0.0], [-8.004, 0.0, 2.001], [-10.005, 1.308, 2.001], [-4.002, 0.0, 2.001], [-6.003, 1.308, 2.001], [0.0, 0.0, 2.001], [-2.001, 1.308, 2.001], [-8.004, 4.406, 4.002], [-10.005, 2.857, 4.002], [-4.002, 4.406, 4.002], [-6.003, 2.857, 4.002], [0.0, 4.406, 4.002], [-2.001, 2.857, 4.002], [-8.004, 0.0, 6.003], [-10.005, 1.308, 6.003], [-4.002, 0.0, 6.003], [-6.003, 1.308, 6.003], [0.0, 0.0, 6.003], [-2.001, 1.308, 6.003], [-7.994, 4.427, 7.976], [-11.998, 4.326, 7.985], [-4.022, 4.463, 8.044], [-6.006, 2.871, 7.98], [-2.08, 2.816, 8.047], [-9.92, 2.783, 8.054], [-11.993, 0.347, 9.525], [-7.827, 5.612, 10.029], [-4.104, 5.783, 10.056], [-6.073, 1.506, 10.097], [-1.963, 1.374, 10.217], [-9.971, 1.246, 10.226], [-9.976, 3.903, 11.255], [-1.717, 4.105, 11.222], [-6.693, 3.599, 11.71], [-4.305, 4.672, 12.14], [-4.195, 1.878, 12.505], [-0.286, 1.606, 12.7], [-9.155, 0.914, 12.958], [-6.215, -0.066, 13.98], [-11.708, 4.528, 13.356], [-2.463, 4.794, 14.311], [-7.138, 2.623, 14.113], [-9.51, 3.773, 14.93], [-12.271, 3.194, 15.166], [-2.598, 2.172, 16.381], [-11.695, 6.023, 15.756], [-8.081, 1.357, 16.557], [-5.797, 3.669, 16.396], [-5.06, 0.923, 18.32], [-2.082, 5.011, 18.605], [-11.486, 2.735, 17.972], [-9.252, 4.815, 18.973], [-8.389, 2.136, 20.396], [-5.38, 4.001, 20.028], [-2.11, 2.454, 20.741], [-11.684, 6.057, 20.974]]}, "structure_relaxed_in_r2scan": {"lattice_angstrom": [[0.0, 5.714, 0.0], [-12.006, 0.0, 0.0], [-1.644, 1.575, 39.247]], "species": ["P", "P", "P", "Ga", "Na", "Na", "Na", "Na", "Na", "P", "P", "Na", "Na", "Na", "P", "In", "P", "In", "In", "P", "P", "P", "Ga", "Ga", "Ga", "In", "In", "In", "P", "P", "P", "Ga", "P", "Ga", "P", "Ga", "P", "P", "In", "P", "In", "P", "In", "Ga", "P", "Ga", "P", "Ga", "P", "P", "In", "P", "In", "P", "In", "Ga", "P", "Ga", "P", "Ga", "P", "P", "In", "P", "In", "P", "In", "Ga", "P", "Ga", "P", "Ga", "P", "P", "P", "P", "In", "In", "In", "Ga", "Ga", "Ga", "P", "P", "P", "Na", "Na", "In", "P", "Na", "Na", "Na", "Na", "P", "Na", "P", "Na", "P", "Na", "Na", "Na", "Na", "Na", "Na", "Na", "Na", "Na", "Na", "Na", "Na"], "cartesian_positions_angstrom": [[-9.415, 1.646, -18.42], [-1.347, 3.747, -17.87], [-4.798, 1.991, -16.506], [-2.562, 2.567, -16.259], [-11.135, 2.414, -16.18], [-7.697, 2.051, -16.219], [-3.732, 5.205, -17.323], [-5.588, 4.074, -14.735], [-1.037, 4.859, -14.665], [-1.358, 1.938, -14.404], [-8.075, 3.108, -13.629], [-4.043, 1.257, -13.678], [-7.855, 0.353, -12.895], [-11.158, 1.468, -12.794], [-4.094, 4.459, -12.182], [-1.917, 3.062, -12.054], [-11.815, 4.526, -11.995], [-6.35, 3.316, -11.639], [-9.463, 3.632, -11.454], [-6.083, 1.236, -10.115], [-2.008, 1.354, -10.12], [-9.908, 1.38, -10.078], [-4.007, 5.702, -10.116], [0.021, 5.768, -10.008], [-8.055, 5.503, -9.909], [-2.013, 2.858, -8.052], [-5.982, 2.798, -8.056], [-10.023, 2.851, -8.003], [-4.013, 4.425, -8.054], [-0.007, 4.438, -8.007], [-7.987, 4.344, -7.883], [-8.004, 0.0, -6.003], [-10.005, 1.308, -6.003], [-4.002, 0.0, -6.003], [-6.003, 1.308, -6.003], [0.0, 0.0, -6.003], [-2.001, 1.308, -6.003], [-8.004, 4.406, -4.002], [-10.005, 2.857, -4.002], [-4.002, 4.406, -4.002], [-6.003, 2.857, -4.002], [0.0, 4.406, -4.002], [-2.001, 2.857, -4.002], [-8.004, 0.0, -2.001], [-10.005, 1.308, -2.001], [-4.002, 0.0, -2.001], [-6.003, 1.308, -2.001], [0.0, 0.0, -2.001], [-2.001, 1.308, -2.001], [-8.004, 4.406, 0.0], [-10.005, 2.857, 0.0], [-4.002, 4.406, 0.0], [-6.003, 2.857, 0.0], [0.0, 4.406, 0.0], [-2.001, 2.857, 0.0], [-8.004, 0.0, 2.001], [-10.005, 1.308, 2.001], [-4.002, 0.0, 2.001], [-6.003, 1.308, 2.001], [0.0, 0.0, 2.001], [-2.001, 1.308, 2.001], [-8.004, 4.406, 4.002], [-10.005, 2.857, 4.002], [-4.002, 4.406, 4.002], [-6.003, 2.857, 4.002], [0.0, 4.406, 4.002], [-2.001, 2.857, 4.002], [-8.004, 0.0, 6.003], [-10.005, 1.308, 6.003], [-4.002, 0.0, 6.003], [-6.003, 1.308, 6.003], [0.0, 0.0, 6.003], [-2.001, 1.308, 6.003], [-7.999, 4.421, 7.965], [-11.993, 4.333, 7.984], [-4.013, 4.471, 8.029], [-5.998, 2.878, 7.987], [-2.07, 2.821, 8.054], [-9.928, 2.766, 8.073], [-11.987, 0.339, 9.56], [-7.828, 5.629, 10.017], [-4.094, 5.802, 10.051], [-6.066, 1.523, 10.096], [-1.974, 1.391, 10.206], [-9.951, 1.247, 10.227], [-10.001, 3.899, 11.245], [-1.71, 4.111, 11.229], [-6.699, 3.623, 11.721], [-4.31, 4.679, 12.1], [-4.208, 1.889, 12.542], [-0.326, 1.608, 12.696], [-9.187, 0.9, 13.006], [-6.145, -0.074, 14.069], [-11.732, 4.56, 13.304], [-2.487, 4.834, 14.334], [-7.15, 2.614, 14.075], [-9.546, 3.761, 14.969], [-12.314, 3.176, 15.064], [-2.561, 2.223, 16.4], [-11.722, 6.015, 15.759], [-8.136, 1.272, 16.558], [-5.867, 3.628, 16.448], [-5.001, 0.918, 18.356], [-2.037, 5.045, 18.557], [-11.497, 2.667, 18.01], [-9.366, 4.837, 18.923], [-8.34, 2.19, 20.412], [-5.367, 3.973, 20.09], [-2.087, 2.471, 20.66], [-11.661, 6.086, 20.95]]}}, {"contact_face": "(110)", "contact_strains_percent": [-4.3, -5.2], "area_angstrom2": 68.6, "formula": "Ga18In18Na33P39", "electron_barrier_eV": 0.45, "hole_barrier_eV": 1.29, "interface_energy_J_per_m2": -0.56, "k_mesh": [4, 4, 1], "largest_force_eV_per_angstrom": 0.069, "relaxation_settled": true, "thickest_mixed_layer_angstrom": 3.8, "contact_atoms": 33, "contact_atoms_over_3.6_angstrom_from_the_semiconductors": 7, "structure_from_the_learned_potential": {"lattice_angstrom": [[4.002, 5.714, 0.0], [-8.004, 5.714, 0.0], [-2.714, 1.303, 39.695]], "species": ["In", "Na", "Na", "P", "Na", "P", "Na", "Na", "P", "Na", "In", "Na", "Na", "P", "P", "P", "Ga", "Ga", "Ga", "In", "In", "In", "P", "P", "P", "Ga", "P", "Ga", "P", "Ga", "P", "P", "In", "P", "In", "P", "In", "Ga", "P", "Ga", "P", "Ga", "P", "P", "In", "P", "In", "P", "In", "Ga", "P", "Ga", "P", "Ga", "P", "P", "In", "P", "In", "P", "In", "Ga", "P", "Ga", "P", "Ga", "P", "P", "P", "In", "P", "In", "In", "Ga", "Ga", "P", "P", "Ga", "P", "Na", "Na", "Na", "Na", "P", "Na", "Na", "Na", "In", "P", "P", "Na", "Na", "Na", "Na", "Na", "Na", "Na", "Na", "Na", "Na", "Na", "Na", "Na", "Na", "Na", "Na", "Na", "Na"], "cartesian_positions_angstrom": [[1.114, 3.12, -15.13], [-5.522, 4.219, -14.821], [-2.172, 3.793, -14.774], [-4.013, 8.99, -14.011], [2.886, 5.954, -13.702], [0.088, 5.042, -13.579], [-2.506, 6.561, -13.099], [-5.662, 6.935, -12.897], [-4.296, 4.558, -12.217], [0.196, 7.536, -12.239], [-2.803, 9.578, -11.725], [1.927, 4.028, -11.484], [-1.536, 3.937, -11.352], [-2.037, 7.106, -10.209], [2.107, 6.996, -10.212], [-6.021, 7.2, -10.126], [-4.109, 5.743, -10.09], [-3.827, 11.386, -9.902], [0.032, 6.105, -9.567], [-2.02, 2.803, -8.056], [-1.979, 8.559, -8.024], [-5.953, 8.551, -8.01], [-3.989, 4.424, -8.07], [-0.0, 4.392, -8.003], [-3.972, 10.114, -7.934], [-4.002, 5.714, -6.003], [-2.001, 7.021, -6.003], [4.002, 5.714, -6.003], [-6.003, 7.021, -6.003], [0.0, 5.714, -6.003], [2.001, 7.021, -6.003], [-4.002, 4.406, -4.002], [-2.001, 8.57, -4.002], [-4.002, 10.119, -4.002], [2.001, 2.857, -4.002], [0.0, 4.406, -4.002], [-2.001, 2.857, -4.002], [-4.002, 5.714, -2.001], [-2.001, 7.021, -2.001], [4.002, 5.714, -2.001], [-6.003, 7.021, -2.001], [0.0, 5.714, -2.001], [2.001, 7.021, -2.001], [-4.002, 4.406, 0.0], [-2.001, 8.57, 0.0], [-4.002, 10.119, 0.0], [2.001, 2.857, 0.0], [0.0, 4.406, 0.0], [-2.001, 2.857, 0.0], [-4.002, 5.714, 2.001], [-2.001, 7.021, 2.001], [4.002, 5.714, 2.001], [-6.003, 7.021, 2.001], [0.0, 5.714, 2.001], [2.001, 7.021, 2.001], [-4.002, 4.406, 4.002], [-2.001, 8.57, 4.002], [-4.002, 10.119, 4.002], [2.001, 2.857, 4.002], [0.0, 4.406, 4.002], [-2.001, 2.857, 4.002], [-4.002, 5.714, 6.003], [-2.001, 7.021, 6.003], [4.002, 5.714, 6.003], [-6.003, 7.021, 6.003], [0.0, 5.714, 6.003], [2.001, 7.021, 6.003], [-3.988, 10.046, 7.974], [-0.007, 4.451, 8.001], [-2.034, 2.914, 7.978], [-4.036, 4.456, 8.083], [-6.06, 8.547, 7.977], [-1.927, 8.47, 8.085], [-0.016, 0.42, 9.417], [-0.025, 5.715, 10.054], [2.042, 7.153, 10.088], [-6.062, 7.092, 10.144], [-3.998, 5.722, 10.188], [-2.05, 7.102, 10.215], [2.129, 4.114, 10.854], [-1.513, 3.942, 11.713], [-2.554, 9.75, 11.346], [-0.201, 1.333, 12.496], [-4.104, 4.821, 12.451], [0.037, 7.88, 11.851], [-2.081, 6.4, 13.593], [-5.077, 7.439, 12.813], [0.872, 5.276, 13.514], [-4.608, 10.154, 13.356], [-0.277, 3.235, 14.719], [0.968, 8.882, 14.687], [-0.338, 5.435, 16.499], [-6.101, 4.513, 14.553], [3.148, 6.361, 15.534], [-3.501, 6.642, 17.426], [2.363, 3.125, 15.656], [0.681, 8.715, 18.312], [-1.437, 6.428, 20.283], [-6.571, 4.49, 18.314], [0.194, 2.332, 18.04], [-5.064, 7.524, 20.452], [1.897, 5.342, 19.438], [-3.975, 4.051, 21.758], [-2.601, 7.615, 23.572], [1.739, 2.751, 23.582], [-0.779, 2.956, 21.482], [4.612, 5.032, 21.636], [0.932, 6.014, 23.036]]}, "structure_relaxed_in_r2scan": {"lattice_angstrom": [[4.002, 5.714, 0.0], [-8.004, 5.714, 0.0], [-2.769, 1.367, 39.517]], "species": ["In", "Na", "Na", "P", "Na", "P", "Na", "Na", "P", "Na", "In", "Na", "Na", "P", "P", "P", "Ga", "Ga", "Ga", "In", "In", "In", "P", "P", "P", "Ga", "P", "Ga", "P", "Ga", "P", "P", "In", "P", "In", "P", "In", "Ga", "P", "Ga", "P", "Ga", "P", "P", "In", "P", "In", "P", "In", "Ga", "P", "Ga", "P", "Ga", "P", "P", "In", "P", "In", "P", "In", "Ga", "P", "Ga", "P", "Ga", "P", "P", "P", "In", "P", "In", "In", "Ga", "Ga", "P", "P", "Ga", "P", "Na", "Na", "Na", "Na", "P", "Na", "Na", "Na", "In", "P", "P", "Na", "Na", "Na", "Na", "Na", "Na", "Na", "Na", "Na", "Na", "Na", "Na", "Na", "Na", "Na", "Na", "Na", "Na"], "cartesian_positions_angstrom": [[1.091, 3.222, -15.164], [-5.502, 4.144, -14.773], [-2.157, 3.816, -14.759], [-4.035, 8.991, -13.927], [2.851, 6.004, -13.786], [0.052, 5.058, -13.456], [-2.535, 6.572, -13.092], [-5.732, 6.926, -12.927], [-4.301, 4.565, -12.163], [0.183, 7.549, -12.217], [-2.795, 9.565, -11.697], [1.946, 4.011, -11.555], [-1.553, 3.916, -11.344], [-2.05, 7.129, -10.195], [2.12, 6.989, -10.213], [-6.024, 7.204, -10.129], [-4.11, 5.763, -10.077], [-3.823, 11.381, -9.911], [0.035, 6.026, -9.675], [-2.026, 2.788, -8.076], [-1.995, 8.556, -8.034], [-5.973, 8.557, -8.023], [-3.996, 4.419, -8.054], [-0.014, 4.39, -7.991], [-3.985, 10.117, -7.918], [-4.002, 5.714, -6.003], [-2.001, 7.021, -6.003], [4.002, 5.714, -6.003], [-6.003, 7.021, -6.003], [0.0, 5.714, -6.003], [2.001, 7.021, -6.003], [-4.002, 4.406, -4.002], [-2.001, 8.57, -4.002], [-4.002, 10.119, -4.002], [2.001, 2.857, -4.002], [0.0, 4.406, -4.002], [-2.001, 2.857, -4.002], [-4.002, 5.714, -2.001], [-2.001, 7.021, -2.001], [4.002, 5.714, -2.001], [-6.003, 7.021, -2.001], [0.0, 5.714, -2.001], [2.001, 7.021, -2.001], [-4.002, 4.406, 0.0], [-2.001, 8.57, 0.0], [-4.002, 10.119, 0.0], [2.001, 2.857, 0.0], [0.0, 4.406, 0.0], [-2.001, 2.857, 0.0], [-4.002, 5.714, 2.001], [-2.001, 7.021, 2.001], [4.002, 5.714, 2.001], [-6.003, 7.021, 2.001], [0.0, 5.714, 2.001], [2.001, 7.021, 2.001], [-4.002, 4.406, 4.002], [-2.001, 8.57, 4.002], [-4.002, 10.119, 4.002], [2.001, 2.857, 4.002], [0.0, 4.406, 4.002], [-2.001, 2.857, 4.002], [-4.002, 5.714, 6.003], [-2.001, 7.021, 6.003], [4.002, 5.714, 6.003], [-6.003, 7.021, 6.003], [0.0, 5.714, 6.003], [2.001, 7.021, 6.003], [-3.986, 10.066, 7.973], [-0.012, 4.458, 7.978], [-2.022, 2.899, 8.006], [-4.025, 4.45, 8.072], [-6.062, 8.562, 7.99], [-1.931, 8.478, 8.087], [-0.027, 0.451, 9.441], [-0.055, 5.694, 10.062], [2.021, 7.15, 10.126], [-6.044, 7.099, 10.147], [-3.978, 5.708, 10.188], [-2.052, 7.124, 10.21], [2.13, 4.12, 10.916], [-1.481, 3.907, 11.788], [-2.524, 9.757, 11.353], [-0.185, 1.329, 12.526], [-4.051, 4.816, 12.425], [-0.002, 7.832, 11.971], [-2.114, 6.222, 13.911], [-4.965, 7.434, 12.796], [0.936, 5.281, 13.59], [-4.55, 10.139, 13.39], [-0.258, 3.26, 14.743], [0.978, 8.776, 14.861], [-0.394, 5.404, 16.681], [-6.01, 4.527, 14.573], [3.275, 6.341, 15.584], [-3.716, 6.39, 17.458], [2.425, 3.087, 15.679], [0.736, 8.668, 18.418], [-1.479, 6.368, 20.269], [-6.601, 4.235, 18.281], [0.23, 2.358, 18.135], [-5.004, 7.642, 20.427], [1.935, 5.334, 19.474], [-4.035, 4.072, 21.696], [-2.648, 7.664, 23.452], [1.616, 2.876, 23.382], [-0.894, 2.944, 21.36], [4.655, 5.156, 21.57], [0.979, 6.115, 22.876]]}}, {"contact_face": "(110)", "contact_strains_percent": [6.2, -2.4], "area_angstrom2": 91.5, "formula": "Ga26In26Na33P56", "electron_barrier_eV": 0.73, "hole_barrier_eV": 1.0, "interface_energy_J_per_m2": -0.46, "rough_electron_barriers_at_the_semiconductors_upper_and_lower_faces_from_the_field_in_its_middle_eV": [1.03, 0.43], "k_mesh": [4, 2, 1], "largest_force_eV_per_angstrom": 0.055, "relaxation_settled": true, "thickest_mixed_layer_angstrom": 3.1, "contact_atoms": 33, "contact_atoms_over_3.6_angstrom_from_the_semiconductors": 5, "structure_from_the_learned_potential": {"lattice_angstrom": [[4.002, 5.714, 0.0], [-12.006, 5.714, 0.0], [1.23, 0.699, 37.413]], "species": ["Na", "Na", "Na", "Na", "Na", "Na", "Na", "P", "Na", "P", "Na", "Na", "Na", "Na", "In", "P", "P", "In", "Na", "Na", "P", "P", "P", "Ga", "P", "Ga", "Ga", "Ga", "In", "In", "In", "In", "P", "P", "P", "P", "Ga", "P", "Ga", "P", "Ga", "P", "Ga", "P", "P", "In", "P", "In", "P", "In", "P", "In", "Ga", "P", "Ga", "P", "Ga", "P", "Ga", "P", "P", "In", "P", "In", "P", "In", "P", "In", "Ga", "P", "Ga", "P", "Ga", "P", "Ga", "P", "P", "In", "P", "In", "P", "In", "P", "In", "Ga", "P", "Ga", "P", "Ga", "P", "Ga", "P", "P", "P", "P", "P", "In", "In", "In", "In", "P", "Ga", "Ga", "Ga", "Ga", "P", "P", "P", "P", "In", "P", "In", "P", "P", "In", "In", "Na", "Na", "Ga", "Na", "P", "Na", "Ga", "Na", "Na", "P", "P", "P", "Na", "Na", "Na", "Na", "Na", "Na", "Na", "Na", "Na", "Na", "Na", "Na", "Na"], "cartesian_positions_angstrom": [[0.612, 6.624, -16.328], [-7.65, 5.905, -16.162], [-4.875, 5.175, -14.166], [-5.466, 8.891, -15.429], [-6.073, 2.773, -15.334], [-8.974, 9.26, -15.009], [-0.481, 3.172, -14.377], [-3.292, 2.835, -14.206], [-10.275, 5.831, -13.719], [-7.663, 4.459, -13.576], [-1.018, 6.899, -12.816], [1.938, 6.244, -12.889], [-7.527, 7.19, -12.504], [-3.985, 7.662, -12.266], [1.75, 2.858, -12.26], [-8.14, 10.099, -12.209], [-0.209, 4.473, -11.892], [-2.654, 3.632, -11.745], [-5.95, 4.145, -11.263], [-5.629, 9.824, -11.143], [-5.851, 6.988, -10.171], [-10.014, 7.017, -10.136], [-2.013, 7.17, -10.156], [-8.164, 11.388, -10.188], [-2.095, 1.459, -10.15], [-0.031, 5.773, -9.94], [-3.749, 5.571, -9.936], [-7.931, 6.129, -9.544], [-10.024, 8.577, -8.035], [-6.032, 8.542, -8.033], [-1.947, 8.532, -8.02], [-1.961, 2.824, -8.015], [-8.018, 10.151, -8.081], [-0.007, 4.428, -7.983], [-7.988, 4.392, -8.007], [-3.961, 4.38, -7.929], [-8.004, 5.714, -6.003], [-6.003, 7.021, -6.003], [-4.002, 5.714, -6.003], [-2.001, 7.021, -6.003], [4.002, 5.714, -6.003], [-10.005, 7.021, -6.003], [0.0, 5.714, -6.003], [-2.001, 1.308, -6.003], [-8.004, 4.406, -4.002], [-6.003, 8.57, -4.002], [-4.002, 4.406, -4.002], [-6.003, 2.857, -4.002], [-8.004, 10.119, -4.002], [2.001, 2.857, -4.002], [0.0, 4.406, -4.002], [-2.001, 2.857, -4.002], [-8.004, 5.714, -2.001], [-6.003, 7.021, -2.001], [-4.002, 5.714, -2.001], [-2.001, 7.021, -2.001], [4.002, 5.714, -2.001], [-10.005, 7.021, -2.001], [0.0, 5.714, -2.001], [-2.001, 1.308, -2.001], [-8.004, 4.406, 0.0], [-6.003, 8.57, 0.0], [-4.002, 4.406, 0.0], [-6.003, 2.857, 0.0], [-8.004, 10.119, 0.0], [2.001, 2.857, 0.0], [0.0, 4.406, 0.0], [-2.001, 2.857, 0.0], [-8.004, 5.714, 2.001], [-6.003, 7.021, 2.001], [-4.002, 5.714, 2.001], [-2.001, 7.021, 2.001], [4.002, 5.714, 2.001], [-10.005, 7.021, 2.001], [0.0, 5.714, 2.001], [-2.001, 1.308, 2.001], [-8.004, 4.406, 4.002], [-6.003, 8.57, 4.002], [-4.002, 4.406, 4.002], [-6.003, 2.857, 4.002], [-8.004, 10.119, 4.002], [2.001, 2.857, 4.002], [0.0, 4.406, 4.002], [-2.001, 2.857, 4.002], [-8.004, 5.714, 6.003], [-6.003, 7.021, 6.003], [-4.002, 5.714, 6.003], [-2.001, 7.021, 6.003], [4.002, 5.714, 6.003], [-10.005, 7.021, 6.003], [0.0, 5.714, 6.003], [-2.001, 1.308, 6.003], [-8.048, 10.146, 7.988], [-3.973, 4.35, 7.964], [-8.009, 4.411, 8.007], [0.001, 4.419, 8.0], [-6.034, 8.629, 7.945], [-10.022, 8.559, 8.037], [-2.01, 8.561, 8.013], [-1.965, 2.808, 8.074], [-5.999, 6.975, 9.82], [-4.019, 5.685, 9.902], [-8.043, 5.769, 9.983], [-7.971, 11.349, 10.043], [0.025, 5.68, 10.018], [-10.042, 7.036, 10.059], [-2.001, 6.99, 10.031], [-2.0, 1.348, 10.208], [-7.902, 9.894, 11.916], [-5.871, 8.38, 11.87], [-8.09, 4.511, 12.028], [-2.146, 8.698, 11.902], [-4.143, 4.583, 12.012], [0.077, 4.387, 11.994], [-9.936, 8.388, 12.252], [-2.055, 3.09, 12.262], [2.326, 5.848, 12.863], [-10.192, 5.682, 13.482], [-4.923, 6.448, 13.453], [-0.436, 6.652, 13.441], [-2.915, 7.625, 14.207], [-7.289, 8.052, 14.578], [-7.712, 4.226, 14.586], [0.309, 3.304, 14.632], [-2.897, 4.867, 14.919], [-2.207, 2.066, 14.82], [-5.876, 5.488, 15.438], [-5.676, 10.164, 15.983], [-12.558, 5.34, 15.868], [-4.915, 2.869, 15.801], [-4.558, 7.626, 16.52], [0.087, 6.038, 17.483], [-9.723, 7.224, 16.71], [-1.276, 2.652, 17.596], [-4.186, 4.687, 18.6], [-6.502, 9.266, 18.604], [-1.794, -1.437, 19.353], [-6.642, 2.02, 19.54], [-7.482, 5.22, 17.757], [-10.51, 6.801, 20.195], [-1.271, 4.906, 20.805]]}, "structure_relaxed_in_r2scan": {"lattice_angstrom": [[4.002, 5.714, 0.0], [-12.006, 5.714, 0.0], [1.231, 0.664, 37.45]], "species": ["Na", "Na", "Na", "Na", "Na", "Na", "Na", "P", "Na", "P", "Na", "Na", "Na", "Na", "In", "P", "P", "In", "Na", "Na", "P", "P", "P", "Ga", "P", "Ga", "Ga", "Ga", "In", "In", "In", "In", "P", "P", "P", "P", "Ga", "P", "Ga", "P", "Ga", "P", "Ga", "P", "P", "In", "P", "In", "P", "In", "P", "In", "Ga", "P", "Ga", "P", "Ga", "P", "Ga", "P", "P", "In", "P", "In", "P", "In", "P", "In", "Ga", "P", "Ga", "P", "Ga", "P", "Ga", "P", "P", "In", "P", "In", "P", "In", "P", "In", "Ga", "P", "Ga", "P", "Ga", "P", "Ga", "P", "P", "P", "P", "P", "In", "In", "In", "In", "P", "Ga", "Ga", "Ga", "Ga", "P", "P", "P", "P", "In", "P", "In", "P", "P", "In", "In", "Na", "Na", "Ga", "Na", "P", "Na", "Ga", "Na", "Na", "P", "P", "P", "Na", "Na", "Na", "Na", "Na", "Na", "Na", "Na", "Na", "Na", "Na", "Na", "Na"], "cartesian_positions_angstrom": [[0.626, 6.629, -16.318], [-7.637, 5.924, -16.171], [-4.88, 5.192, -14.289], [-5.409, 8.862, -15.454], [-6.12, 2.744, -15.348], [-9.007, 9.286, -15.046], [-0.496, 3.207, -14.435], [-3.312, 2.83, -14.163], [-10.323, 5.83, -13.777], [-7.691, 4.506, -13.53], [-1.054, 6.844, -12.855], [1.936, 6.253, -12.9], [-7.519, 7.202, -12.512], [-4.007, 7.66, -12.319], [1.741, 2.829, -12.262], [-8.159, 10.11, -12.177], [-0.213, 4.459, -11.864], [-2.666, 3.63, -11.753], [-5.948, 4.132, -11.314], [-5.626, 9.851, -11.172], [-5.839, 6.987, -10.167], [-10.018, 7.014, -10.102], [-2.014, 7.165, -10.151], [-8.17, 11.384, -10.176], [-2.098, 1.451, -10.137], [-0.036, 5.775, -9.943], [-3.756, 5.568, -9.928], [-7.932, 6.13, -9.545], [-10.02, 8.575, -8.037], [-6.034, 8.54, -8.045], [-1.957, 8.531, -8.029], [-1.968, 2.823, -8.021], [-8.024, 10.147, -8.07], [-0.008, 4.426, -7.98], [-7.987, 4.382, -7.991], [-3.967, 4.374, -7.913], [-8.004, 5.714, -6.003], [-6.003, 7.021, -6.003], [-4.002, 5.714, -6.003], [-2.001, 7.021, -6.003], [4.002, 5.714, -6.003], [-10.005, 7.021, -6.003], [0.0, 5.714, -6.003], [-2.001, 1.308, -6.003], [-8.004, 4.406, -4.002], [-6.003, 8.57, -4.002], [-4.002, 4.406, -4.002], [-6.003, 2.857, -4.002], [-8.004, 10.119, -4.002], [2.001, 2.857, -4.002], [0.0, 4.406, -4.002], [-2.001, 2.857, -4.002], [-8.004, 5.714, -2.001], [-6.003, 7.021, -2.001], [-4.002, 5.714, -2.001], [-2.001, 7.021, -2.001], [4.002, 5.714, -2.001], [-10.005, 7.021, -2.001], [0.0, 5.714, -2.001], [-2.001, 1.308, -2.001], [-8.004, 4.406, 0.0], [-6.003, 8.57, 0.0], [-4.002, 4.406, 0.0], [-6.003, 2.857, 0.0], [-8.004, 10.119, 0.0], [2.001, 2.857, 0.0], [0.0, 4.406, 0.0], [-2.001, 2.857, 0.0], [-8.004, 5.714, 2.001], [-6.003, 7.021, 2.001], [-4.002, 5.714, 2.001], [-2.001, 7.021, 2.001], [4.002, 5.714, 2.001], [-10.005, 7.021, 2.001], [0.0, 5.714, 2.001], [-2.001, 1.308, 2.001], [-8.004, 4.406, 4.002], [-6.003, 8.57, 4.002], [-4.002, 4.406, 4.002], [-6.003, 2.857, 4.002], [-8.004, 10.119, 4.002], [2.001, 2.857, 4.002], [0.0, 4.406, 4.002], [-2.001, 2.857, 4.002], [-8.004, 5.714, 6.003], [-6.003, 7.021, 6.003], [-4.002, 5.714, 6.003], [-2.001, 7.021, 6.003], [4.002, 5.714, 6.003], [-10.005, 7.021, 6.003], [0.0, 5.714, 6.003], [-2.001, 1.308, 6.003], [-8.048, 10.143, 7.977], [-3.975, 4.347, 7.958], [-8.009, 4.405, 7.993], [-0.003, 4.415, 7.996], [-6.033, 8.629, 7.946], [-10.024, 8.562, 8.04], [-2.009, 8.555, 8.023], [-1.97, 2.801, 8.088], [-6.005, 6.97, 9.806], [-4.021, 5.679, 9.902], [-8.057, 5.774, 9.96], [-7.966, 11.347, 10.033], [0.029, 5.673, 10.022], [-10.044, 7.041, 10.046], [-2.002, 6.987, 10.026], [-2.0, 1.34, 10.211], [-7.895, 9.906, 11.909], [-5.87, 8.379, 11.86], [-8.093, 4.524, 12.002], [-2.151, 8.704, 11.895], [-4.148, 4.585, 12.009], [0.09, 4.384, 11.998], [-9.915, 8.38, 12.272], [-2.058, 3.103, 12.277], [2.345, 5.856, 12.887], [-10.188, 5.677, 13.494], [-4.91, 6.46, 13.448], [-0.427, 6.669, 13.42], [-2.9, 7.632, 14.183], [-7.309, 8.049, 14.592], [-7.699, 4.224, 14.571], [0.319, 3.302, 14.666], [-2.894, 4.887, 14.985], [-2.21, 2.08, 14.82], [-5.877, 5.498, 15.411], [-5.646, 10.15, 15.965], [-12.56, 5.349, 15.951], [-4.933, 2.865, 15.847], [-4.515, 7.615, 16.535], [0.071, 6.036, 17.542], [-9.756, 7.211, 16.755], [-1.286, 2.671, 17.622], [-4.185, 4.678, 18.648], [-6.514, 9.285, 18.581], [-1.8, -1.457, 19.365], [-6.603, 1.972, 19.501], [-7.467, 5.205, 17.751], [-10.57, 6.796, 20.186], [-1.296, 4.899, 20.846]]}}, {"contact_face": "(110)", "contact_strains_percent": [-4.3, -5.2], "area_angstrom2": 45.7, "formula": "Ga12In12Na19P29", "electron_barrier_eV": 0.67, "hole_barrier_eV": 1.06, "interface_energy_J_per_m2": -0.42, "rough_electron_barriers_at_the_semiconductors_upper_and_lower_faces_from_the_field_in_its_middle_eV": [0.29, 1.04], "k_mesh": [4, 4, 1], "largest_force_eV_per_angstrom": 0.075, "relaxation_settled": true, "thickest_mixed_layer_angstrom": 2.6, "contact_atoms": 19, "contact_atoms_over_3.6_angstrom_from_the_semiconductors": 5, "structure_from_the_learned_potential": {"lattice_angstrom": [[4.002, 5.714, 0.0], [-4.002, 5.714, 0.0], [-0.185, -3.068, 38.377]], "species": ["P", "P", "Na", "Na", "Na", "P", "P", "Ga", "Ga", "In", "In", "P", "P", "Ga", "P", "Ga", "P", "P", "In", "P", "In", "Ga", "P", "Ga", "P", "P", "In", "P", "In", "Ga", "P", "Ga", "P", "P", "In", "P", "In", "Ga", "P", "Ga", "P", "P", "P", "In", "In", "Ga", "Ga", "P", "P", "In", "P", "P", "In", "Na", "Na", "P", "Na", "P", "Na", "P", "Na", "Na", "Na", "Na", "Na", "Na", "Na", "Na", "Na", "Na", "Na", "Na"], "cartesian_positions_angstrom": [[-3.137, 4.894, -12.18], [-0.863, 4.882, -12.17], [-0.228, 2.119, -11.92], [0.248, 7.842, -11.924], [2.009, 4.303, -11.446], [2.006, 6.823, -10.124], [-1.995, 7.369, -10.068], [-3.767, 5.764, -9.92], [-0.229, 5.761, -9.923], [2.005, 8.424, -8.111], [-1.999, 8.667, -7.942], [0.091, 10.103, -7.988], [-0.085, 4.392, -7.989], [4.002, 5.714, -6.003], [-2.001, 7.021, -6.003], [0.0, 5.714, -6.003], [2.001, 7.021, -6.003], [0.0, 10.119, -4.002], [2.001, 2.857, -4.002], [0.0, 4.406, -4.002], [-2.001, 2.857, -4.002], [4.002, 5.714, -2.001], [-2.001, 7.021, -2.001], [0.0, 5.714, -2.001], [2.001, 7.021, -2.001], [0.0, 10.119, 0.0], [2.001, 2.857, 0.0], [0.0, 4.406, 0.0], [-2.001, 2.857, 0.0], [4.002, 5.714, 2.001], [-2.001, 7.021, 2.001], [0.0, 5.714, 2.001], [2.001, 7.021, 2.001], [0.0, 10.119, 4.002], [2.001, 2.857, 4.002], [0.0, 4.406, 4.002], [-2.001, 2.857, 4.002], [4.002, 5.714, 6.003], [-2.001, 7.021, 6.003], [0.0, 5.714, 6.003], [2.001, 7.021, 6.003], [-0.003, 10.059, 7.966], [-0.006, 4.44, 8.0], [-2.039, 8.562, 8.004], [2.03, 8.554, 8.024], [0.005, 5.79, 9.94], [-0.019, 11.29, 9.964], [-2.082, 6.978, 10.025], [2.07, 7.009, 10.078], [1.779, 2.92, 11.936], [-0.02, 9.899, 11.939], [-0.025, 4.687, 11.98], [-1.818, 2.916, 12.06], [-2.34, 5.858, 13.25], [2.241, 5.779, 13.215], [1.039, 2.561, 14.602], [-0.037, 8.656, 14.632], [-1.219, 2.339, 14.654], [-0.073, 5.02, 14.949], [-1.948, 6.809, 15.92], [1.657, 3.429, 17.57], [-0.558, 0.821, 17.025], [0.0, 6.828, 17.951], [-2.149, 4.154, 17.313], [-0.326, 3.688, 20.672], [2.024, 6.262, 20.524], [-2.258, 6.568, 20.636], [0.058, 9.247, 20.679], [-2.157, 3.561, 24.148], [-0.04, 6.55, 23.544], [-0.226, 0.873, 23.597], [1.888, 3.534, 23.488]]}, "structure_relaxed_in_r2scan": {"lattice_angstrom": [[4.002, 5.714, 0.0], [-4.002, 5.714, 0.0], [-0.169, -3.123, 38.269]], "species": ["P", "P", "Na", "Na", "Na", "P", "P", "Ga", "Ga", "In", "In", "P", "P", "Ga", "P", "Ga", "P", "P", "In", "P", "In", "Ga", "P", "Ga", "P", "P", "In", "P", "In", "Ga", "P", "Ga", "P", "P", "In", "P", "In", "Ga", "P", "Ga", "P", "P", "P", "In", "In", "Ga", "Ga", "P", "P", "In", "P", "P", "In", "Na", "Na", "P", "Na", "P", "Na", "P", "Na", "Na", "Na", "Na", "Na", "Na", "Na", "Na", "Na", "Na", "Na", "Na"], "cartesian_positions_angstrom": [[-3.136, 4.865, -12.14], [-0.856, 4.868, -12.126], [-0.232, 2.093, -11.974], [0.242, 7.806, -11.979], [2.007, 4.287, -11.447], [2.004, 6.832, -10.125], [-1.999, 7.362, -10.056], [-3.776, 5.764, -9.928], [-0.219, 5.767, -9.924], [2.003, 8.431, -8.12], [-2.001, 8.665, -7.946], [0.084, 10.108, -7.975], [-0.081, 4.396, -7.974], [4.002, 5.714, -6.003], [-2.001, 7.021, -6.003], [0.0, 5.714, -6.003], [2.001, 7.021, -6.003], [0.0, 10.119, -4.002], [2.001, 2.857, -4.002], [0.0, 4.406, -4.002], [-2.001, 2.857, -4.002], [4.002, 5.714, -2.001], [-2.001, 7.021, -2.001], [0.0, 5.714, -2.001], [2.001, 7.021, -2.001], [0.0, 10.119, 0.0], [2.001, 2.857, 0.0], [0.0, 4.406, 0.0], [-2.001, 2.857, 0.0], [4.002, 5.714, 2.001], [-2.001, 7.021, 2.001], [0.0, 5.714, 2.001], [2.001, 7.021, 2.001], [0.0, 10.119, 4.002], [2.001, 2.857, 4.002], [0.0, 4.406, 4.002], [-2.001, 2.857, 4.002], [4.002, 5.714, 6.003], [-2.001, 7.021, 6.003], [0.0, 5.714, 6.003], [2.001, 7.021, 6.003], [-0.005, 10.062, 7.962], [-0.005, 4.444, 7.993], [-2.043, 8.558, 8.013], [2.033, 8.548, 8.037], [0.003, 5.785, 9.951], [-0.016, 11.282, 9.973], [-2.081, 6.98, 10.011], [2.069, 7.006, 10.071], [1.781, 2.91, 11.948], [-0.018, 9.906, 11.929], [-0.024, 4.703, 11.98], [-1.818, 2.92, 12.064], [-2.325, 5.818, 13.311], [2.242, 5.743, 13.286], [1.072, 2.574, 14.552], [-0.024, 8.727, 14.75], [-1.208, 2.357, 14.606], [-0.067, 5.006, 15.084], [-1.959, 6.85, 15.922], [1.688, 3.444, 17.71], [-0.562, 0.852, 17.072], [-0.028, 6.826, 18.05], [-2.164, 4.217, 17.474], [-0.37, 3.685, 20.669], [2.05, 6.233, 20.527], [-2.291, 6.576, 20.642], [0.09, 9.234, 20.696], [-2.163, 3.523, 24.036], [-0.061, 6.524, 23.424], [-0.218, 0.844, 23.498], [1.88, 3.555, 23.279]]}}], "notes_on_the_results": {"notes": ["in cells 1, 2, 3 and 4 the two interfaces together are rich in the semiconductor's anions, as the search could choose among a face's endings and add atoms; a real contact with fewer to draw on could have another barrier", "at electron barriers under 0.15 eV the Fermi level is inside r²SCAN's own conduction band, whose electrons may hold the barrier up", "in all of its cells the two crystals have mixed, so the interface isn't abrupt: the barrier there is that of the mixed layer found, and not of the contact's own crystal and face, and the interface energy includes the heat of that reaction, as far as this thin cell and short search let it go", "the search could add or remove atoms at the chemical potentials given, as if from a reservoir, and the interface energy includes what that gained; had the two crystals been their only source, with pure elements left over or the alloy's proportions shifted, the same cells would give −0.34 J/m², or less if those elements reacted in turn", "in cells 1, 2 and 3 the thin contact has sheared, changed its structure or lost its order, as most atoms in its middle have left its crystal's sites, and the interface energy includes what that gained"]}, "run_times": ["structure search with the learned potential PET-MAD, 4 runs (72 to 141 atoms): 293 to 473 s each on 16 vCPUs (AMD EPYC, Intel Xeon).", "r²SCAN relaxation in our DFT code, 4 runs (72 to 141 atoms): 77 to 162 s each on 16 vCPUs (AMD EPYC, Intel Xeon).", "r²SCAN single point in our DFT code (110 atoms): 364 s on 16 vCPUs (AMD EPYC).", "r²SCAN single point in our DFT code, 3 runs (72 to 141 atoms): 58 to 159 s each on 16 vCPUs (AMD EPYC)."]}